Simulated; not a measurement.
{"formula": "In2BP3O12", "space_group": "P6_3/m", "property": "the band gap in LAK, TASK, mTASK or HLE17, semilocal stand-ins for a hybrid", "method": {"name": "a meta-GGA made for gaps, starting from the crystal as relaxed in r²SCAN", "program": "VASP 6.6.1", "settings": {"functional": "TASK"}, "run_in": "TASK", "in_general": "Each meta-GGA is self-consistent on the ground state's structure and magnetic order, without spin–orbit coupling. Against measured gaps, our mean signed errors for s–p semiconductors and for insulators over 4.5 eV were: TASK +0.1 and −0.5 eV, mTASK +0.4 and +0.5, LAK −0.2 and −2.4, HLE17 −0.3 and −1.7, and r²SCAN −0.6 and −2.5. All were low for oxides with empty d shells, and TASK averaged −0.7 in oxides and fluorides. VASP gives the levels, and our own scripts find the band edges. Any check in GPAW calls Libxc through a wrapper of our own for LAK and HLE17, and makes some of its PAW files afresh."}, "values": {"band_gap_in_TASK_in_eV": 6.27, "excess_of_the_least_direct_gap_over_the_band_gap_in_TASK_in_eV": 0}, "structure": {"cell": {"a": 8.205, "c": 7.8}, "sites": [["In", "4f", "1/3", "2/3", 0.0447], ["B", "2a", 0, 0, 0.25], ["P", "6h", 0.3501, 0.0417, 0.25], ["O", "6h", 0.0612, 0.1878, 0.25], ["O", "6h", 0.1244, 0.5131, 0.25], ["O", "12i", 0.1542, 0.735, 0.5866]], "relaxed_in": "r²SCAN", "starting_structure": "a measured one from the Crystallography Open Database"}, "notes_on_the_results": {"notes": ["Band gap in TASK, by VASP, on the structure that r²SCAN gave: 6.27 eV, direct, at Γ.", "Band gap in r²SCAN itself, by our DFT code in the ground state: 4.86 eV, direct, at Γ."]}, "run_times": {"this_calculation": ["VASP, TASK ground state and band-edge search (36 atoms, 3×3×3 k-mesh): 26 min on 16 vCPUs (AMD EPYC)."]}}